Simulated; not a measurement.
{"formula": "Tl2Zn(SeO4)2·6H2O", "space_group": "P2_1/c", "property": "refractive index and optical absorption", "method": {"name": "r²SCAN by independent particles, moved to HSE06's gap, without excitons, local fields, phonons or spin–orbit coupling", "program": "dft", "known_error": "In our tests on 54 crystals with direct gaps over 1.2 eV, it missed the refractive index measured below the gap by 3% on average, while Abbe numbers were about a quarter too high, and absorption near the edge was often only half the measured."}, "notes": ["If p, d or f levels of Tl form a band edge, spin–orbit coupling mixes them, which can brighten a weak or forbidden transition, though not one that parity forbids, and can shrink the spread between polarisations.", "The onsets share the error of HSE06's gap. In our tests on 56 compounds of Tl, Pb or Bi, HSE06 without spin–orbit coupling missed the measured gap by 0.5 eV on average, and was usually too wide.", "Coordinates of k are in the reciprocal axes of the conventional cell.", "The remaining notes are on the crystal's structure and ground state.", "The gap in r²SCAN is typically 20 to 30% too narrow, by our tests.", "With spin–orbit coupling a gap in r²SCAN is usually too narrow, so it needn't be nearer the real one than the gap without."], "caution": "Some of these results are doubtful; see the notes after them.", "structure": {"cell": {"a": 6.32, "b": 12.525, "c": 9.294, "beta": 105.17}, "sites": [["Tl", "4e", 0.3483, 0.1557, 0.6384], ["Zn", "2a", 0, 0, 0], ["H", "4e", 0.0051, 0.1859, 0.8573], ["H", "4e", 0.0669, 0.5966, 0.7649], ["H", "4e", 0.0984, 0.1235, 0.2467], ["H", "4e", 0.3183, 0.0866, 0.2105], ["H", "4e", 0.3256, 0.6399, 0.5254], ["H", "4e", 0.3357, 0.5555, 0.4032], ["Se", "4e", 0.2654, 0.6338, 0.09], ["O", "4e", 0.031, 0.6771, 0.1166], ["O", "4e", 0.0327, 0.1115, 0.834], ["O", "4e", 0.1664, 0.1089, 0.1654], ["O", "4e", 0.2239, 0.5628, 0.9367], ["O", "4e", 0.2951, 0.5646, 0.4974], ["O", "4e", 0.3947, 0.5576, 0.231], ["O", "4e", 0.4247, 0.7368, 0.0813]], "relaxed_in": "r²SCAN", "starting_structure": "a calculated one from the Materials Project"}, "values": {"refractive_index_at_long_wavelengths": 1.69, "electronic_permittivity": 2.86, "refractive_index_at_589_nm": 1.72, "birefringence_at_long_wavelengths": 0.008, "birefringence_at_589_nm": 0.008, "abbe_number": 39, "onset_of_direct_absorption_at_1_per_μm_eV": 5.67, "onset_above_band_gap_eV": 0.24, "onset_of_direct_absorption_at_10_per_μm_eV": 5.83, "direct_absorption_at_589_nm_per_μm": 0, "efficiency_of_an_ideal_solar_cell_0.5_μm_thick_by_direct_absorption_percent": 0.0}, "measured": ["Measured: refractive index 1.6414 (Tutton's salt, at 589 nm, least principal value).", "Measured: size of the birefringence 0.0201 (monoclinic Tutton's salt, single crystal, at 589 nm)."], "ground_state": {"method": "r²SCAN", "program": "dft", "energy_above_hull_meV_per_atom": 0, "magnetic_order": "none"}, "notes_on_the_results": {"notes": ["Every transition is moved up by 0.93 eV, which makes the least direct gap 5.43 eV, as in HSE06. That is also its band gap.", "The transition across r²SCAN's least direct gap, at the zone-boundary point k = (0.5, 0, 0), is forbidden or nearly so: its Kane energy 2|p|²/m is under 0.01 eV. The first transition at that point whose mean Kane energy is 1 eV or more lies 0.30 eV higher.", "Some polarisation reaches 1 per μm at 5.52 eV, and at 5.78 eV all of them do, a spread of 0.27 eV. The first polarisation lies along b and the last along c, 90° apart.", "Up to 12 eV, the mean ε₂, smoothed by 0.1 eV, has peaks of 2.1 at 6.1 eV, 4.5 at 7.5 eV and 2.8 at 11.0 eV.", "Spin–orbit coupling, which is left out, narrows the least direct gap by 0.16 eV, and may move the onsets by as much.", "The remaining notes are on the crystal's structure and ground state.", "The ground state's band edges weren't searched for again with spin–orbit coupling, so its gap with that may be too wide."]}, "run_times": {"this_property": ["HSE06 single point with band energies (62 atoms, 12 k-points, bands at 7 k-points): 56 s on 32 vCPUs (AMD EPYC).", "r²SCAN single point with independent-particle optics (62 atoms, 24 k-points, 329 bands, k·p interpolation between the k-points): 56 s on 16 vCPUs (AMD EPYC).", "r²SCAN single point with independent-particle optics (62 atoms, 24 k-points, 1 k-point for the optics, 107 empty bands): 37 s on 16 vCPUs (AMD EPYC).", "Together these used 55 vCPU-minutes."]}}